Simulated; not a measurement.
{"formula": "AmRe3O12", "space_group": "P6_3/m", "property": "relaxed structure and formation energy", "method": {"name": "r²SCAN", "program": "dft", "known_error": "On compounds of Pa to Cm in our tests, with or without rVV10, it missed over 50 measured formation enthalpies by 0.07 to 0.08 eV per atom and 147 volumes by 2.2% on average."}, "notes": ["DFT took every step of the relaxation. No distortion of lower symmetry was looked for, except any that an order of spins or orbitals brings, so the crystal may be unstable against one.", "The values with spin–orbit coupling rest on a further run, with no atom moved and the spins started along c. All the others leave it out. With Pa to Cm we haven't tested the coupling's effect on the formation energy against measurement, and it can differ much between functionals and between programs.", "The hull is built from a list of measured and predicted phases of these elements, in the same method. Most of those were relaxed by a learned potential and then loosely by DFT, which in a few left the potential's cell as it was.", "In our tests the cohesive energies of 22 transition metals missed by 0.4 eV per atom on average, and a compound carries its elements' errors in proportion.", "In our tests the cohesive energies of Th to Cm missed by up to 1 eV per atom.", "The density takes Am's mass number as 243.", "A label such as O1 counts that element's sites, in the structure's order.", "Rough estimates, from structures that learned potentials relaxed, put some other structures of this formula higher, and DFT didn't calculate them.", "Nearly all the compounds of Am from which the hull is built are copies of like elements' compounds, so a missing competing phase is likelier than usual.", "A partly filled 5f shell has several states in r²SCAN, and a calculation can end in one that is up to 0.1 eV per atom above the lowest, with another gap and another ranking of the magnetic orders. In our tests against measurement, r²SCAN bound trivalent americium too weakly, by about 0.8 eV for each Am atom, and tetravalent by 0.4. So it can make americium divalent where it really isn't.", "The moments on americium are the spins alone, without the orbital moment. In trivalent americium, the usual kind, the orbital moment cancels the spin, so americium may really have no moment.", "Americium has no stable isotope, so this crystal is radioactive.", "Its band edges weren't searched for again with spin–orbit coupling, so its gap with that may be too wide. Its two gaps alone don't show whether spin–orbit coupling has inverted the bands.", "With spin–orbit coupling a gap in r²SCAN is usually too narrow, unless the bands are inverted, so it needn't be nearer the real one than the gap without.", "r²SCAN can choose the wrong magnetic order, or give one to a crystal that really has none."], "caution": "Some of these results are doubtful; see the notes after them.", "values": {"formation_energy_eV_per_atom": -2.049, "energy_above_hull_meV_per_atom": 0, "cohesive_energy_eV_per_atom": 5.74, "band_gap_eV": 0.73, "gap_is_direct": false, "least_direct_gap_eV": 0.77, "density_g_per_cm3": 5.86, "volume_Å3_per_atom": 17.59, "magnetic_order": "antiferromagnetic", "kind_of_order_is_decided_in_this_method": false, "net_moment_μB_per_formula_unit": 0.0, "formation_energy_with_spin_orbit_eV_per_atom": -2.046, "band_gap_with_spin_orbit_eV": 0.46, "dimensions_of_bonding": 3, "is_polar": false, "nearest_neighbours_Å": {"Re–O": 1.7, "Am–O": 2.44}, "neighbours": {"Am": "9 O (6 at 2.44 and 3 at 2.51 Å) [AmO₉ tricapped trigonal prism]", "Re": "4 O (1 at 1.70, 1 at 1.73 and 2 at 1.74 Å) [ReO₄ tetrahedron]", "O1": "1 Re at 1.73 Å and 1 Am at 2.51 Å", "O2": "1 Re at 1.70 Å", "O3": "1 Re at 1.74 Å and 1 Am at 2.44 Å"}, "lowest_mixture_of_other_formulas": [{"formula": "Re2O7", "space_group": "P2_12_12_1", "share_of_atoms": 0.562, "formation_energy_eV_per_atom": -1.64, "structure_is_from": "the Materials Project"}, {"formula": "ReO3", "space_group": "Pm-3m", "share_of_atoms": 0.25, "formation_energy_eV_per_atom": -1.765, "structure_is_from": "the Materials Project"}, {"formula": "AmO2", "space_group": "Fm-3m", "share_of_atoms": 0.188, "formation_energy_eV_per_atom": -3.092}], "energy_above_that_mixture_meV_per_atom": -106}, "structure": {"cell": {"a": 10.153, "c": 6.306}, "sites": [["Am", "2c", "1/3", "2/3", 0.25], ["Re", "6h", 0.396, 0.0898, 0.25], ["O", "6h", 0.1073, 0.4019, 0.25], ["O", "6h", 0.2759, 0.1609, 0.25], ["O", "12i", 0.1544, 0.6426, 0.5267]], "relaxed_in": "r²SCAN", "before_relaxation": {"source": "a guess, made by putting other elements into another crystal's structure, with its cell estimated from like compounds, by learned potentials and a fit to DFT's volumes", "space_group": "P6_3/m", "cell": {"a": 10.323, "c": 6.271}, "sites": [["Am", "2c", "1/3", "2/3", 0.25], ["Re", "6h", 0.3986, 0.0913, 0.25], ["O", "6h", 0.1039, 0.4072, 0.25], ["O", "6h", 0.2752, 0.1568, 0.25], ["O", "12i", 0.1584, 0.6455, 0.5234]]}}, "notes_on_the_results": {"notes": ["Through its 9 O, Am shares corners with 9 Re. Through its 4 O, Re shares corners with 3 Am.", "The formation energy is relative to distorted double hcp Am (antiferromagnetic in r²SCAN, unlike the real metal), hcp Re and O₂ molecules.", "The relaxed crystal is itself among the listed phases, one built by analogy with a form of YbRe₃O₁₂.", "The magnetic order is undecided, since the lowest states are too close to rank with confidence.", "The gap depends on the order: in r²SCAN and on the same k-points, another state, with a net moment of 6.0 μB per formula unit, has a gap that is 0.08 eV narrower.", "A distortion to a lower symmetry strains the crystal by up to 0.4% and shifts atoms by up to 0.04 Å, which is averaged out in the structure that is given. Before that averaging, Am has 9 O at 2.43 to 2.54 Å.", "The band gap is indirect, from L to M. The least direct gap lies at M. r²SCAN puts the filled 5f levels of americium too high and the empty ones too low, so the real gap may be much wider than r²SCAN's, as it was by 1.5 to 2 eV in our tests of three dioxides."]}, "run_times": {"relaxation_and_ground_state": ["r²SCAN single point, 16 runs (spin-polarised): from 37 s (32 atoms, 36 k-points, light settings) to 19 min (64 atoms, 48 k-points) on 16 vCPUs (Intel Xeon), summing to 94 min.", "r²SCAN relaxation, 3 runs (spin-polarised): from 4.6 min (32 atoms, 45 k-points, 8 steps) to 13 min (64 atoms, 24 k-points, 6 steps) on 16 vCPUs (Intel Xeon), summing to 28 min.", "r²SCAN single point with band energies, 3 runs (32 atoms, spin-polarised): from 2.6 min (24 k-points, bands at 13 k-points) to 10 min (80 k-points, bands at 103 k-points) on 16 vCPUs (Intel Xeon), summing to 18 min.", "r²SCAN+SOC single point with band energies (32 atoms, 24 k-points, bands at 13 k-points): 15 min on 16 vCPUs (Intel Xeon).", "Together these used 41 vCPU-hours."]}}